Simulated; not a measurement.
{"formula": "IrGe", "space_group": "Pnma", "property": "barrier to an atom's migration", "of": {"atom": "Ge", "mechanism": "interstitial", "path": "the easiest"}, "method": {"name": "a search for hops in the learned potential PET-MAD, which gave no path to be calculated in r²SCAN", "program": "UPET 0.3.1 and ASE 3.30", "known_error": "For self-interstitials in our tests, plain r²SCAN was within 0.06 eV of the measured barrier in four pure metals, and 0.8 eV above it in platinum."}, "notes": ["The search ran in the learned potential PET-MAD, in a supercell of 64 atoms that repeats every 11.0 Å, with the crystal's lattice held. The interstitial and its saddles were then relaxed again in a cell of 256 atoms (16.8 Å), whose energies are given.", "Within one search, any second potential only recalculates the energies, with no atom moved, and its figures aren't given here.", "The values leave out spin–orbit coupling."], "caution": "The crystal's structure or ground state is in some doubt; see the notes after the results.", "structure": {"cell": {"a": 5.569, "b": 3.577, "c": 6.278}, "sites": [["Ir", "4c", 0.0013, 0.25, 0.2094], ["Ge", "4c", 0.1935, 0.25, 0.5785]], "relaxed_in": "r²SCAN", "starting_structure": "a measured one from the Crystallography Open Database"}, "values": {"barrier_eV": null}, "ground_state": {"method": "r²SCAN", "program": "dft", "energy_above_hull_meV_per_atom": 0, "magnetic_order": "none"}, "notes_on_the_results": {"notes": ["No barrier is given, since in the learned potential PET-MAD the extra Ge takes a site of Ir and pushes that atom out, which would then move on in its place.", "The interstitial can rest in several forms. The lowest turned up only along one of the paths, and is at (0.04, 0.25, 0.16), with 4 Ir at 2.44 to 2.65 Å and 4 Ge at 2.60 to 3.03 Å (1 atom of Ir has moved 2.0 Å). Form A, which is 0.36 eV higher, is at (0.45, 0.18, 0.34), with 3 Ir at 2.39 to 2.58 Å and 4 Ge at 2.47 to 2.88 Å (1 atom of Ir has moved 1.9 Å). Form B, which is 0.60 eV higher, is at (0.21, 0.75, 0.41), with 4 Ge at 2.43 to 2.55 Å and 6 Ir at 2.49 to 2.52 Å. Form C, which is 0.80 eV higher, is at (0.02, 0.75, 0.02), with 3 Ir at 2.28 to 2.35 Å and 3 Ge at 2.38 to 2.78 Å.", "Energies are counted from the interstitial's lowest form. The interstitial's lowest hops are one from form A to form C, in which 2 atoms move together, by 2.98 and 1.65 Å, with its saddle at 1.05 eV; one from form A to form B, in which 2 atoms move together, by 2.40 and 2.06 Å, at 1.06 eV; one from form B to form C, in which 2 atoms move together, by 2.23 and 1.65 Å, at 1.08 eV; one from form A to form B, of 2.09 Å, at 1.08 eV; one from form B to form B, in which 2 atoms move together, by 2.17 and 2.06 Å, at 1.10 eV. Of 40 candidate hops, 18 were followed to a saddle.", "As the potential relaxes them, without DFT, the hops that it followed to a saddle cross the crystal along b at 1.06 eV, which fails a check and may be far off. That figure doesn't count as a value. As the potential relaxes it, a form of the interstitial has equivalent places 0.5 Å apart, which the search counts as one. No saddle was sought for the step between them, so if the path needs that step, the barrier may be higher. Halfway along, and roughly relaxed by the potential in the smaller cell, one hop whose saddle wasn't reached lies at 0.78 eV. The search broke down there, so that is no result. Its band had its highest image at 34.98 eV when given up, which is no result either. Every barrier, place, length and energy here, but the perfect crystal's, comes from structures that the learned potential relaxed and DFT didn't.", "The remaining notes are on the crystal's structure and ground state.", "Learned potentials relaxed some other structures of this formula and put them higher, and DFT didn't calculate them, so one may still be lower."]}, "run_times": {"this_property": ["The learned potential PET-MAD, relaxations and nudged elastic bands for an interstitial's hops, then single points of the smaller cell in PET-OMat (65 atoms, at least 18 paths, minima and saddles relaxed again with 257 atoms): 1.8 h on 16 vCPUs (Intel Xeon)."]}}